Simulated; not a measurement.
{"formula": "Rb3Sm2TmTe6", "space_group": "C2/m", "property": "band gap", "method": {"name": "HSE06, without phonons or spin–orbit coupling", "program": "our DFT code", "known_error": "In our tests on six semiconductors with 4f electrons in the core, HSE06's gap was narrower than the measured one, mostly an edge of absorption, by 0.35 eV on average and by up to 0.6."}, "notes": ["Spin–orbit coupling, which is left out, may narrow this gap.", "In our tests on 257 tellurides, it took 0.2 eV off the gap in the median, and up to 0.6.", "HSE06's band edges were sought on its k-mesh, at points where the ground state's bands lie at or near their edges, and where its own levels pointed to a narrower gap. So a place that symmetry doesn't fix is usually taken from those bands, and is only rough.", "Real 4f levels can lie within the gap, and absorb light below it.", "The gap with spin–orbit coupling isn't calculated, since our PAW files with 4f electrons in the core are only scalar-relativistic.", "Coordinates of k are in the reciprocal axes of the conventional cell.", "The remaining notes are on the crystal's structure and ground state.", "Sm and Tm are calculated as trivalent, with their 4f electrons held in the core, so those moments and levels are left out. Their PAW files are pslibrary's, regenerated with an added f projector that was set by agreement with VASP.", "Sm's empty 4f level may really lie below the conduction band, and narrow the gap. Tm's empty 4f level may really lie below the conduction band, and narrow the gap."], "values": {"band_gap_eV": 1.92, "gap_type": "indirect", "valence_top_at": "Γ", "conduction_bottom_at": "zone-boundary point k = (0, 1, 0)", "least_direct_gap_eV": 2.55, "least_direct_gap_at": "near k = (0, 0.89, 0)", "band_gap_with_spin_orbit_eV": null}, "structure": {"cell": {"a": 7.818, "b": 13.542, "c": 8.831, "beta": 107.17}, "sites": [["Rb", "2a", 0, 0, 0], ["Rb", "4g", 0, 0.3307, 0], ["Sm", "4h", 0, 0.1663, 0.5], ["Tm", "2d", 0, 0.5, 0.5], ["Te", "4i", 0.2425, 0, 0.7041], ["Te", "8j", 0.2304, 0.3371, 0.7029]], "relaxed_in": "r²SCAN+rVV10", "starting_structure": "a calculated one from the Alexandria database"}, "ground_state": {"method": "r²SCAN+rVV10", "program": "our DFT code", "energy_above_hull_meV_per_atom": 1, "band_gap_eV": 1.56, "magnetic_order_without_4f_moments": "none"}, "run_times": {"this_property": ["Our DFT code, HSE06 single point with band energies (12 atoms, 3×3×3 k-mesh, bands at 9 k-points): 10 min on 16 vCPUs (Intel Xeon)."]}}